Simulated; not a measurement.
{"formula": "BaLaMn2O6", "space_group": "P4/mmm", "property": "relaxed structure and formation energy", "method": {"name": "r²SCAN", "program": "dft", "known_error": "On oxides and halides in our tests, it missed measured formation enthalpies by 0.07 eV per atom and volumes by 1% on average. Its competing phases and elements may have used any of our builds. Put on one zero, their energies agreed within 0.13 meV per atom in nine of ten, but about one magnetic run in fifty ended in another state."}, "notes": ["A learned potential took the relaxation's first steps, and DFT finished it. No distortion of lower symmetry was looked for, except any that an order of spins or orbitals brings, so the crystal may be unstable against one.", "The hull is built from a list of measured and predicted phases of these elements, in the same method. Most of those were relaxed by a learned potential and then loosely by DFT, which in a few left the potential's cell as it was.", "In our tests the cohesive energies of 22 transition metals missed by 0.4 eV per atom on average, and a compound carries its elements' errors in proportion.", "The states at the Fermi level are averaged over about 0.1 eV.", "A label such as O1 counts that element's sites, in the structure's order.", "Without a U, r²SCAN can turn an insulating oxide or halide with moments into a metal.", "r²SCAN can give a metal moments that are too large, or that the real one lacks, and can choose the wrong order."], "caution": "Some of these results are doubtful; see the notes after them.", "structure": {"cell": {"a": 3.9, "c": 7.804}, "sites": [["Ba", "1a", 0, 0, 0], ["La", "1b", 0, 0, 0.5], ["Mn", "2h", 0.5, 0.5, 0.2519], ["O", "1c", 0.5, 0.5, 0], ["O", "1d", 0.5, 0.5, 0.5], ["O", "4i", 0, 0.5, 0.2686]], "relaxed_in": "r²SCAN", "before_relaxation": {"source": "a calculated one from the Materials Project", "space_group": "P4/mmm", "cell": {"a": 3.965, "c": 7.931}, "sites": [["Ba", "1a", 0, 0, 0], ["La", "1b", 0, 0, 0.5], ["Mn", "2h", 0.5, 0.5, 0.2521], ["O", "1c", 0.5, 0.5, 0], ["O", "1d", 0.5, 0.5, 0.5], ["O", "4i", 0, 0.5, 0.2717]]}}, "values": {"formation_energy_eV_per_atom": -2.818, "energy_above_hull_meV_per_atom": 3, "cohesive_energy_eV_per_atom": 5.76, "band_gap_eV": 0.0, "states_at_fermi_level_per_eV_per_atom": 0.1, "unenhanced_sommerfeld_coefficient_mJ_per_K2_per_mol_of_atoms": 0.24, "density_g_per_cm3": 6.74, "volume_Å3_per_atom": 11.87, "magnetic_order": "ferromagnetic", "kind_of_order_is_decided_in_this_method": true, "net_moment_μB_per_formula_unit": 7.0, "dimensions_of_bonding": 3, "is_polar": false, "nearest_neighbours_Å": {"Mn–O": 1.94, "La–O": 2.66, "Ba–O": 2.76}, "neighbours": {"Ba": "12 O (4 at 2.76 and 8 at 2.86 Å) [BaO₁₂ cuboctahedron]", "La": "12 O (8 at 2.66 and 4 at 2.76 Å) [LaO₁₂ cuboctahedron]", "Mn": "6 O (1 at 1.94, 4 at 1.95 and 1 at 1.97 Å) [MnO₆ octahedron, angles 86 to 94°]", "O1": "2 Mn at 1.97 Å (180° apart) and 4 Ba at 2.76 Å", "O2": "2 Mn at 1.94 Å (180° apart) and 4 La at 2.76 Å", "O3": "2 Mn at 1.95 Å (172° apart), 2 La at 2.66 Å and 2 Ba at 2.86 Å"}, "shortest_distances_of_other_pairs_Å": {"La–Mn": 3.37, "Ba–Mn": 3.39, "Mn–Mn": 3.87, "Ba–Ba": 3.9, "La–La": 3.9, "Ba–La": 3.9}, "lowest_mixture_of_other_formulas": [{"formula": "BaLa3Mn4O12", "space_group": "R-3c", "share_of_atoms": 0.667, "formation_energy_eV_per_atom": -2.921, "structure_is_from": "the Materials Project"}, {"formula": "BaMnO3", "space_group": "P6_3mc", "share_of_atoms": 0.333, "formation_energy_eV_per_atom": -2.62, "structure_is_from": "the Materials Project"}], "energy_above_that_mixture_meV_per_atom": 3}, "measured": ["Measured: saturation moment per atom 0.6 μB (A-site ordered perovskite, tetragonal, in 5 T field, magnetization)."], "notes_on_the_results": {"notes": ["Through its 12 O, Ba shares faces with 4 Ba, 2 La and 8 Mn, and corners with 4 Ba and 8 La. Through its 12 O, La shares faces with 2 Ba, 4 La and 8 Mn, and corners with 8 Ba and 4 La. Through its 6 O, Mn shares faces with 4 Ba and 4 La, and corners with 6 Mn (Mn–O–Mn 172 to 180°).", "The formation energy is relative to bcc Ba, double hcp La, antiferromagnetic δ-Mn (lower in r²SCAN than its usual form) and O₂ molecules.", "Learned potentials relaxed some other structures of this formula and put them higher, and DFT didn't calculate them, so one may still be lower. The nearest are in space groups Imm2 and Fm-3m, and are estimated to lie about 35 and 35 meV per atom higher.", "The relaxed crystal is itself among the listed phases, one from the Materials Project, and the Materials Project or the COD lists a sample in its space group.", "The Mn ions lie on a symmetry axis and, by a rough count from the net moment, may have their d level partly filled, and no run started from a Jahn–Teller distortion that alternates from ion to ion. So r²SCAN could have missed a gap that needs such a distortion, or an order of the orbitals or charges."]}, "run_times": {"relaxation_and_ground_state": ["r²SCAN single point, 13 runs: from 8 s (10 atoms, 216 k-points, light settings) to 23 s (20 atoms, 144 k-points, spin-polarised, light settings) on 4 vCPUs (AMD EPYC), summing to 3.4 min.", "r²SCAN single point, 8 runs (spin-polarised): from 8 s (20 atoms, 108 k-points, light settings) to 16 s (10 atoms, 784 k-points) on 16 vCPUs (AMD EPYC), summing to 89 s.", "r²SCAN relaxation, 7 runs (spin-polarised): from 11 s (10 atoms, 294 k-points, 6 steps) to 27 s (20 atoms, 196 k-points, 6 steps) on 16 vCPUs (AMD EPYC), summing to 2.1 min.", "r²SCAN single point with band energies, 2 runs (10 atoms, 784 k-points, spin-polarised): 11 s (bands at 10 k-points) and 15 s (bands at 175 k-points) on 16 vCPUs (AMD EPYC).", "Together these used 78 vCPU-minutes."]}}